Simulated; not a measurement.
{"material": "amorphous SiO₂/largely crystalline HfO₂ with an oxide layer of 75% Ge and 25% Be", "family": "dipole layers between amorphous silica and largely crystalline hafnia", "design": {"dopant": "Ge", "codopant": "Be", "share": 25}, "added_cations_1e14_per_cm2": {"Be": 1.81, "Ge": 5.44}, "method": "Learned potentials made this structure. NEP89 quenched the two films, and PET-MAD relaxed them, and then, with every mass set to 25 u, melted the middle of the stack at 5000 K, held it at 3200 K for 4.5 ps, cooled it to 1400 K in 9 ps and then to 100 K, and relaxed it. r²SCAN at 500 eV (PAW, Γ point, dipole correction) then relaxed it for up to 12 steps, towards 0.12 eV/Å. Atoms tagged 0 stayed where the potentials put them, and those tagged 2 moved as one body. The undoped stacks' and crystalline oxides' values were calculated beforehand in the DFT code, with the same PAW files. A threshold shift is the vacuum step of a blank, which is the same stack with a layer of HfO₂, less this stack's.", "check_against_measurements": "This method missed its check: for six elements, differences between mean shifts were 0.32 V off, where 0.25 was allowed and predicting no change gives 0.44. That supports a large change's direction, and not its size. The other quantities are unchecked. No measured shift was compared for Be. No measured shift was compared for Ge.", "limits": "There is no silicon channel, gate metal or fixed charge, and the layer was put at the interface by hand. The potentials have no explicit long-range electrostatics. PET-MAD's energies favour large dipoles more than r²SCAN's do, so it probably exaggerates differences between layers. The slab's free faces can set its gap. The melt's height is fixed by an assumed volume for each oxide, which the added thickness mostly repeats.", "note": "This is one small glass. Its step scatters from glass to glass by 0.6 to 1.2 V, depending on the layer, so only the mean of many is a prediction. A state's shares are as the DFT code divides it among the atoms, and another division would give other shares.", "zero_of_the_shifts": "The blank only adds HfO₂ to HfO₂, which should shift nothing, yet its vacuum step lies 0.26 ± 0.05 V from that of the stack with no layer, for an unknown cause. So the zero of these shifts is unsure by about that much, and those from the blank were mostly more negative than the measured ones. This layer's mean shift is negative from the blank and positive from the stack with no layer, so the calculation doesn't show which way it moves a threshold.", "threshold_shift_of_all_cells_V": {"mean": -0.013, "standard_error": 0.083, "cells": 125, "mean_from_the_stack_with_no_layer": 0.26}, "r2SCAN": {"vacuum_step_hafnia_less_silica_eV": -1.52, "slab_gap_eV": 4.098, "highest_filled_state_shares": {"O": 0.96, "Si": 0.0, "Hf": 0.02, "Ge": 0.01, "Be": 0.01}, "lowest_empty_state_shares": {"O": 0.47, "Si": 0.01, "Hf": 0.4, "Ge": 0.11, "Be": 0.0}, "threshold_shift_V": -0.403, "largest_force_left_eV_per_angstrom": 0.08, "dopants": {"Be": {"effective_coordination_number": 2.9, "oxygen_bond_angstrom": 1.542, "share_of_its_oxygens_on_Si": 0.4, "share_of_its_oxygens_on_Hf": 0.6}, "Ge": {"effective_coordination_number": 3.98, "oxygen_bond_angstrom": 1.754, "share_of_its_oxygens_on_Si": 0.27, "share_of_its_oxygens_on_Hf": 0.64}}, "Si_O_Si_bridges": 43, "oxygens_on_one_Si": 10, "O_O_bonds": 0}, "structure_from_the_learned_potentials": {"cell_angstrom": [10.5, 10.5, 29.0], "elements": "O O O O O Si O Si O O O O Si O Si O Si O Si O O O O Si O Si Si Si O Si O O O Si O Si Si O Si Si O O Si O O Si O Si O O O O O O O Si Si O O O O Si O O O O O O Si O O Si O O O O Hf O Hf Hf Hf Hf O O O O O O O Hf O O O O O O Hf O Hf Hf O O O O O O Hf O O O O Hf O Hf O O O Hf O Hf O O O O Hf O O O O O Hf Hf Hf O O Hf Hf O O Hf O Hf Hf Hf O Ge Ge O Be O O O Be Ge O O Ge O O O O O Ge O O Ge", "tags": "1110100010101001100111111110100100011111110100100011001110100000010000101121112222212122212111212212111121221121212122222211221222121111121121121111111111111111111111", "positions_angstrom": [[4.216, 1.786, 10.58], [3.054, 6.145, 11.903], [6.622, 8.101, 11.853], [7.817, 4.798, 8.197], [10.313, 3.08, 12.247], [1.522, 1.25, 6.446], [5.402, 3.393, 7.94], [4.64, 0.647, 6.577], [6.415, 4.315, 17.56], [2.52, 8.545, 5.626], [4.296, 4.748, 9.974], [1.077, 5.396, 6.927], [4.464, 0.463, 9.671], [9.558, 6.74, 8.158], [8.636, 4.002, 7.041], [9.18, 1.27, 9.495], [2.678, 7.66, 11.653], [3.071, 0.876, 6.332], [10.462, 2.067, 8.799], [3.929, 8.601, 12.062], [2.36, 7.758, 10.076], [7.79, 6.935, 9.95], [2.103, 1.582, 12.205], [9.703, 4.548, 11.905], [0.938, 9.337, 16.123], [0.05, 7.16, 12.908], [5.433, 9.172, 11.907], [1.106, 8.886, 6.343], [8.412, 4.613, 12.896], [4.436, 5.568, 5.945], [0.708, 10.421, 5.883], [0.852, 2.616, 10.04], [4.964, 9.688, 5.944], [10.241, 6.297, 6.739], [1.336, 2.779, 5.84], [2.582, 9.416, 16.216], [4.186, 5.042, 11.587], [8.487, 9.447, 10.451], [3.586, 2.164, 12.044], [8.988, 0.416, 10.9], [0.386, 0.953, 17.895], [9.331, 4.911, 10.344], [2.011, 4.146, 6.473], [0.004, 0.486, 11.499], [1.316, 8.785, 7.97], [4.153, 4.334, 8.425], [3.491, 3.731, 12.197], [5.995, 3.208, 6.416], [0.04, 7.7, 5.961], [4.352, 5.691, 7.566], [0.28, 5.642, 12.427], [1.373, 8.029, 12.549], [7.597, 3.036, 6.31], [9.241, 5.176, 6.071], [3.037, 10.199, 9.542], [0.712, 1.946, 11.518], [8.05, 8.033, 11.103], [9.753, 3.099, 7.782], [9.202, 7.682, 12.188], [5.626, 4.54, 5.551], [3.855, 8.33, 7.865], [4.02, 8.399, 6.235], [4.667, 7.1, 5.499], [5.421, 1.825, 5.812], [1.115, 1.322, 7.991], [5.493, 10.057, 10.548], [2.792, 3.655, 7.826], [5.012, 0.698, 8.161], [2.661, 8.774, 8.887], [3.067, 4.83, 5.431], [5.494, 5.416, 12.416], [8.626, 5.834, 9.127], [5.516, 0.31, 19.876], [5.657, 5.452, 19.927], [2.197, 2.071, 23.568], [3.756, 5.175, 17.692], [3.838, 9.717, 19.415], [4.284, 7.882, 18.887], [7.447, 8.469, 23.141], [2.195, 5.882, 22.046], [0.446, 8.47, 23.143], [0.447, 3.218, 23.143], [7.447, 6.996, 21.753], [9.153, 3.351, 19.008], [0.446, 9.72, 21.559], [7.714, 6.275, 18.079], [0.447, 1.747, 21.753], [5.698, 7.324, 23.567], [0.447, 4.47, 21.56], [5.871, 6.045, 16.56], [9.194, 9.763, 23.514], [1.86, 8.65, 19.122], [2.236, 0.537, 19.871], [9.16, 0.648, 19.968], [9.196, 2.071, 23.567], [7.335, 9.965, 18.053], [3.947, 8.468, 23.144], [7.446, 1.746, 21.753], [7.925, 0.995, 14.174], [5.696, 5.882, 22.045], [7.635, 1.943, 17.383], [0.388, 6.76, 17.51], [2.585, 2.586, 16.084], [7.07, 2.813, 14.69], [2.196, 7.322, 23.569], [9.573, 8.502, 19.338], [5.695, 0.633, 22.042], [9.196, 7.322, 23.568], [2.396, 3.211, 19.555], [3.124, 10.369, 17.431], [3.944, 4.468, 21.562], [0.329, 10.02, 19.423], [7.446, 9.719, 21.557], [5.83, 2.584, 16.557], [3.944, 9.718, 21.56], [6.268, 2.896, 19.683], [2.194, 9.764, 23.517], [2.196, 0.633, 22.044], [0.447, 6.996, 21.754], [9.196, 0.634, 22.042], [5.696, 2.073, 23.568], [5.696, 4.514, 23.519], [5.74, 9.94, 13.305], [9.437, 5.754, 19.809], [7.446, 3.218, 23.143], [3.946, 1.746, 21.754], [1.924, 5.783, 19.831], [3.946, 6.995, 21.757], [7.444, 4.469, 21.56], [2.193, 4.513, 23.52], [7.498, 4.582, 19.338], [9.197, 5.883, 22.044], [7.324, 1.046, 19.237], [6.151, 7.986, 16.543], [4.362, 2.379, 17.99], [2.234, 1.9, 17.975], [4.44, 3.883, 19.453], [9.196, 4.512, 23.516], [0.812, 3.51, 17.629], [9.607, 2.517, 16.935], [5.697, 9.764, 23.516], [0.539, 4.262, 19.467], [2.623, 6.969, 18.391], [3.946, 3.218, 23.144], [2.903, 7.81, 16.399], [0.047, 7.83, 16.082], [4.616, 0.287, 14.341], [8.958, 8.089, 16.798], [5.613, 5.866, 13.845], [2.267, 5.507, 15.377], [10.333, 7.175, 14.52], [4.662, 6.548, 14.878], [3.234, 6.689, 15.299], [7.451, 9.101, 16.581], [4.405, 1.668, 13.331], [6.916, 5.646, 14.852], [3.147, 4.223, 16.082], [9.149, 4.216, 15.898], [4.826, 4.055, 15.582], [5.659, 0.769, 15.633], [9.484, 1.57, 15.163], [7.911, 9.75, 15.057], [8.045, 4.31, 14.572], [8.098, 0.924, 12.173], [3.189, 9.917, 14.802], [9.241, 7.065, 18.479]]}, "structure_after_r2SCAN": {"cell_angstrom": [10.5, 10.5, 29.0], "elements": "O O O O O Si O Si O O O O Si O Si O Si O Si O O O O Si O Si Si Si O Si O O O Si O Si Si O Si Si O O Si O O Si O Si O O O O O O O Si Si O O O O Si O O O O O O Si O O Si O O O O Hf O Hf Hf Hf Hf O O O O O O O Hf O O O O O O Hf O Hf Hf O O O O O O Hf O O O O Hf O Hf O O O Hf O Hf O O O O Hf O O O O O Hf Hf Hf O O Hf Hf O O Hf O Hf Hf Hf O Ge Ge O Be O O O Be Ge O O Ge O O O O O Ge O O Ge", "tags": "1110100010101001100111111110100100011111110100100011001110100000010000101121112222212122212111212212111121221121212122222211221222121111121121121111111111111111111111", "positions_angstrom": [[4.143, 1.817, 10.524], [3.126, 6.216, 11.936], [6.628, 8.128, 11.821], [7.817, 4.798, 8.197], [10.267, 3.102, 12.25], [1.522, 1.25, 6.446], [5.402, 3.393, 7.94], [4.64, 0.647, 6.577], [6.291, 4.465, 17.236], [2.52, 8.545, 5.626], [4.256, 4.756, 9.959], [1.077, 5.396, 6.927], [4.437, 0.484, 9.65], [9.558, 6.74, 8.158], [8.636, 4.002, 7.041], [9.169, 1.246, 9.402], [2.712, 7.703, 11.631], [3.071, 0.876, 6.332], [10.462, 2.067, 8.799], [3.939, 8.681, 12.006], [2.376, 7.738, 10.061], [7.732, 6.911, 9.911], [2.044, 1.541, 12.192], [9.741, 4.581, 11.828], [0.802, 9.44, 15.769], [0.071, 7.16, 12.752], [5.452, 9.214, 11.838], [1.106, 8.886, 6.343], [8.43, 4.796, 12.757], [4.436, 5.568, 5.945], [0.708, 10.421, 5.883], [0.812, 2.599, 10.064], [4.964, 9.688, 5.944], [10.241, 6.297, 6.739], [1.336, 2.779, 5.84], [2.439, 9.531, 15.888], [4.14, 5.027, 11.56], [8.415, 9.463, 10.353], [3.488, 2.206, 11.968], [8.908, 0.433, 10.797], [0.279, 1.07, 17.534], [9.376, 4.905, 10.271], [2.011, 4.146, 6.473], [-0.116, 0.497, 11.5], [1.316, 8.785, 7.97], [4.153, 4.334, 8.425], [3.292, 3.77, 12.104], [5.995, 3.208, 6.416], [0.04, 7.7, 5.961], [4.352, 5.691, 7.566], [0.366, 5.659, 12.265], [1.403, 8.062, 12.525], [7.597, 3.036, 6.31], [9.241, 5.176, 6.071], [3.024, 10.197, 9.546], [0.638, 1.932, 11.541], [8.028, 8.043, 11.014], [9.753, 3.099, 7.782], [9.266, 7.697, 11.984], [5.626, 4.54, 5.551], [3.855, 8.33, 7.865], [4.02, 8.399, 6.235], [4.667, 7.1, 5.499], [5.421, 1.825, 5.812], [1.115, 1.322, 7.991], [5.506, 10.091, 10.483], [2.792, 3.655, 7.826], [5.012, 0.698, 8.161], [2.661, 8.774, 8.887], [3.067, 4.83, 5.431], [5.494, 5.293, 12.342], [8.626, 5.834, 9.127], [5.382, 0.451, 19.514], [5.513, 5.594, 19.57], [2.065, 2.223, 23.208], [3.636, 5.329, 17.323], [3.719, 9.854, 19.064], [4.173, 8.016, 18.532], [7.315, 8.62, 22.781], [2.064, 6.034, 21.686], [0.315, 8.622, 22.784], [0.315, 3.37, 22.783], [7.315, 7.147, 21.393], [9.043, 3.495, 18.718], [0.314, 9.872, 21.199], [7.521, 6.46, 17.815], [0.316, 1.899, 21.393], [5.566, 7.476, 23.207], [0.315, 4.622, 21.201], [5.72, 6.259, 16.367], [9.063, 9.914, 23.154], [1.755, 8.8, 18.78], [2.115, 0.69, 19.515], [9.055, 0.803, 19.619], [9.064, 2.223, 23.207], [7.3, 10.094, 17.755], [3.816, 8.62, 22.784], [7.314, 1.898, 21.393], [7.774, 1.136, 13.945], [5.564, 6.034, 21.685], [7.516, 2.095, 17.096], [0.275, 6.865, 17.248], [2.456, 2.722, 15.731], [6.972, 2.992, 14.445], [2.064, 7.474, 23.209], [9.467, 8.648, 19.011], [5.564, 0.785, 21.683], [9.065, 7.474, 23.209], [2.261, 3.352, 19.22], [2.995, 10.496, 17.08], [3.813, 4.62, 21.202], [0.209, 10.168, 19.075], [7.314, 9.871, 21.197], [5.712, 2.768, 16.249], [3.813, 9.87, 21.2], [6.126, 3.04, 19.338], [2.062, 9.915, 23.157], [2.064, 0.785, 21.684], [0.315, 7.148, 21.394], [9.065, 0.786, 21.682], [5.564, 2.224, 23.208], [5.564, 4.666, 23.159], [5.75, 10.054, 13.19], [9.298, 5.903, 19.472], [7.314, 3.37, 22.784], [3.815, 1.898, 21.394], [1.835, 5.919, 19.498], [3.814, 7.147, 21.397], [7.312, 4.621, 21.2], [2.062, 4.665, 23.16], [7.373, 4.713, 19.008], [9.065, 6.035, 21.684], [7.204, 1.174, 18.917], [6.016, 8.198, 16.216], [4.219, 2.527, 17.65], [2.117, 2.049, 17.63], [4.301, 4.027, 19.122], [9.064, 4.664, 23.157], [0.697, 3.629, 17.301], [9.487, 2.621, 16.648], [5.565, 9.916, 23.156], [0.424, 4.411, 19.117], [2.495, 7.114, 18.06], [3.815, 3.37, 22.785], [2.766, 7.93, 16.071], [-0.062, 7.916, 15.817], [4.57, 0.367, 14.185], [8.837, 8.169, 16.502], [5.543, 5.905, 13.713], [2.154, 5.647, 15.001], [10.206, 7.144, 14.325], [4.574, 6.695, 14.631], [3.121, 6.828, 14.959], [7.365, 9.244, 16.276], [4.402, 1.779, 13.216], [6.836, 5.805, 14.696], [3.029, 4.357, 15.695], [9.056, 4.374, 15.716], [4.707, 4.172, 15.214], [5.64, 0.86, 15.452], [9.357, 1.734, 14.869], [7.926, 9.88, 14.786], [7.961, 4.481, 14.394], [7.946, 1.031, 11.959], [3.095, 10.029, 14.496], [9.089, 7.212, 18.17]]}, "run_times": ["melt and quench of 2 cells with the learned potential PET-MAD, 64 runs (166 atoms): 2,776 to 7,722 s each on 4 vCPUs (AMD EPYC, Intel Xeon).", "r²SCAN relaxation, 128 runs (166 atoms): 108 to 814 s each on 16 vCPUs (AMD EPYC, Intel Xeon).", "HSE06 single point, 4 runs (166 atoms): 473 to 689 s each on 16 vCPUs (AMD EPYC)."]}